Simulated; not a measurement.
{"formula": "RuB4", "space_group": "Pmmn", "property": "electric field gradients and quadrupole couplings", "method": {"name": "r²SCAN", "program": "dft", "known_error": "In our tests on 74 crystals, 83 quadrupole couplings of various elements lay typically 10% from the measured ones, and within 25% four times in five, though small ones can be far off."}, "notes": ["The gradients are for atoms at rest. Vzz is the tensor's principal value of largest size. A coupling is the size of eQVzz/h, for the isotope's tabulated quadrupole moment Q (Stone, IAEA, INDC(NDS)-0833, 2021). A site's number counts its element's sites in the structure's order."], "caution": "Some of these results are doubtful; see the notes after them.", "structure": {"origin_choice": 2, "cell": {"a": 2.872, "b": 7.048, "c": 3.987}, "sites": [["Ru", "2a", 0.25, 0.25, 0.0003], ["B", "4e", 0.25, 0.0965, 0.5172], ["B", "4e", 0.25, 0.5459, 0.1891]], "relaxed_in": "r²SCAN", "starting_structure": "a calculated one from the Open Quantum Materials Database"}, "values": {"sites": {"Ru": {"Vzz_1e21_V_per_m2": -6.05, "asymmetry": 0.67, "isotope": "101Ru", "quadrupole_coupling_size_MHz": 67.3, "highest_NQR_line_MHz": 18.8}, "B1": {"Vzz_1e21_V_per_m2": -1.08, "asymmetry": 0.19, "Vzz_axis": "at 19° to its shortest bond (to B)", "isotope": "11B", "quadrupole_coupling_size_MHz": 1.06, "highest_NQR_line_MHz": 0.531}, "B2": {"Vzz_1e21_V_per_m2": -1.04, "asymmetry": 0.07, "Vzz_axis": "at 22° to its shortest bond (to B)", "isotope": "11B", "quadrupole_coupling_size_MHz": 1.02, "highest_NQR_line_MHz": 0.508}}}, "ground_state": {"method": "r²SCAN", "program": "dft", "energy_above_hull_meV_per_atom": 98, "magnetic_order": "none"}, "notes_on_the_results": {"notes": ["By Löwdin's projections, B1's p orbital along the axis of Vzz holds 0.89 electrons, and the two across it 0.73 each on average; B2's p orbital along the axis of Vzz holds 0.93 electrons, and the two across it 0.75 each on average. These counts move charge from anions to cations, so they compare only between sites with like neighbours, and to about 0.03 electron. In our tests an imbalance of under 0.2 electron followed the gradient poorly.", "At Ru, a coarser mesh of k-points may change the gradient by up to a quarter, or by 0.04 × 10²¹ V/m² where it is small."]}, "run_times": {"this_property": ["r²SCAN single point with electric field gradients, 2 runs (10 atoms): 7 s (2,352 k-points) and 11 s (4,800 k-points) on 16 vCPUs (AMD EPYC).", "r²SCAN single point (10 atoms, 1,080 k-points): 17 s on 4 vCPUs (AMD EPYC).", "Together these used 5.9 vCPU-minutes."]}}